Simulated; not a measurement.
{"material": "La3InC", "space_group": "Pm-3m (221)", "method": "Plane-wave PAW DFT in our DFT code, on a perfect, fully ordered crystal, which may really be disordered, or stable only at another pressure or temperature. The main method, r²SCAN, relaxed it at 0 K within its space group, and searched its primitive cell for a lower electronic or magnetic state. Its Fermi surface is in r²SCAN, PBEsol, LAK (the meta-GGA of Lebeda, Aschebrock and Kümmel), HSE06 and r²SCAN with spin–orbit coupling, all from that structure and any moments, with no further search. Spin–orbit coupling is left out unless it's named. The interpolated bands were cut into sheets at a row of energies, for a thermal mean at 295 K, and Chambers's formula was summed over the electrons' semiclassical orbits on them, without magnetic breakdown. Except in any section on phonons, the scattering isn't calculated. Every state is assumed to have either the same mean free path λ or the same relaxation time, whose size then cancels from the weak-field Hall coefficient. In LAK, HSE06 and r²SCAN with spin–orbit coupling the sheets are the program's coarser ones, since the run with the usual ones failed. The Hall tensors for assumed scattering in LAK, HSE06 and r²SCAN with spin–orbit coupling, at 295 K, and any bands' parts of them, come instead from further runs, in which our own code summed the weak-field limit of Chambers's formula over the sheets' triangles, with no orbits. Those sheets were cut at the usual accuracy.", "definitions": "The Hall tensor R is that of E = (R B) × J, and is negative for electrons. Its mean is a third of its trace. The Hall density is 1/|eR|, from that mean, and counts the carriers only for a single round pocket. ρλ is the resistivity times an equal path, and its mean is that of the mean conductivity. The Hall mobility is the size of the mean R over the mean resistivity, so in an anisotropic metal it mixes directions. It's left out where the anisotropy is extreme, or puts it above the mobility for every choice of axes. The ballistic conductance is per area of the named plane. x lies along a, y in the plane of a and b, and z at right angles to both.", "tests": "Our tests, as shares of a Hall tensor's largest component (or of 0.5e-10 m³/C, if that is more), for assumed scattering: in the main method, finer meshes and sheets moved about 4,000 metals' tensors at 0 K by a median 0.3%, about one in 100 by over 10%, and the worst by 56%. Our own sum over the triangles stands in for the orbits where the usual sheets failed, where ρλ differs over tenfold between directions, or where the tensors at 0 and 295 K lie very far apart. In PBEsol, VASP with BoltzTraP2 repeated 131 cells of up to 8 atoms within a median 2.5% for equal paths and 5% for equal times, though a tenth were over about 20% off, and the worst 73%. The finer settings moved the mean transverse magnetoresistance at 100 T nm by a median 0.3% of itself and up to 20%, where it's over 0.001%. HSE06's k-mesh is twice as coarse as the others', and neither it nor the phonons' meshes were tested.", "lab_check": "Our Hall coefficients missed their lab check, which was fixed beforehand for equal paths. In 15 nonmagnetic compounds at room temperature, two of them silicides and none an aluminide, the main method's differed from the measured ones by a median 59%, with one sign wrong, and 5 of 14 elements' signs were wrong too. For equal times the compounds' differed by 57%, with no sign wrong. With the phonons' own scattering they differed by 39%, with no sign wrong, in the 14 that gave a value. Most of the measurements are of films or were read off figures, and three doubtful ones were left out. Other studies of three of our worst misses, which we looked for only afterwards, differ from those used by up to tenfold and lie nearer to ours, so these figures may overstate our errors up to twofold.", "series": ["Crystals in Pm-3m with 1 C, 1 In and 3 X in the primitive cell: Hall coefficients", "Crystals in Pm-3m with 1 C, 3 La and 1 X in the primitive cell: Hall coefficients"], "doubts": ["Some of these results are doubtful; see the notes after them."], "with_the_phonons'_scattering": "Its phonons weren't calculated, so its stability is unchecked too.", "Hall_coefficient_at_295_K_for_assumed_scattering_1e-10_m3_C": {"r²SCAN": {"equal_mean_free_paths": 5.72, "equal_relaxation_times": 14.7}, "PBEsol": {"equal_mean_free_paths": 3.44, "equal_relaxation_times": 7.77}, "LAK": {"equal_mean_free_paths": 5.36, "equal_relaxation_times": 17.8}, "HSE06": {"equal_mean_free_paths": 5.8, "equal_relaxation_times": 16.4}, "r²SCAN with spin–orbit coupling": {"equal_mean_free_paths": 10.4, "equal_relaxation_times": 17.2}}, "its_mean_for_equal_paths": {"sign": "All 5 methods with a value have it positive, though they share that assumption.", "range_across_methods_1e-10_m3_C": 6.96, "as_percent_of_their_mean_size": 110.0}, "from_that_mean": {"r²SCAN": {"sign": "as of holes", "Hall_density_1e22_per_cm3": 1.09, "Hall_density_per_atom": 0.317, "Hall_mobility_for_each_nm_of_path_cm2_V_s": 1.5}, "PBEsol": {"sign": "as of holes", "Hall_density_1e22_per_cm3": 1.81, "Hall_density_per_atom": 0.526, "Hall_mobility_for_each_nm_of_path_cm2_V_s": 1.34}, "LAK": {"sign": "as of holes", "Hall_density_1e22_per_cm3": 1.16, "Hall_density_per_atom": 0.338, "Hall_mobility_for_each_nm_of_path_cm2_V_s": 1.17}, "HSE06": {"sign": "as of holes", "Hall_density_1e22_per_cm3": 1.08, "Hall_density_per_atom": 0.312, "Hall_mobility_for_each_nm_of_path_cm2_V_s": 1.1}, "r²SCAN with spin–orbit coupling": {"sign": "as of holes", "Hall_density_1e22_per_cm3": 0.603, "Hall_density_per_atom": 0.175, "Hall_mobility_for_each_nm_of_path_cm2_V_s": 2.47}}, "by_band_in_r²SCAN_for_equal_paths": {"about": "The bands near the Fermi level, upwards in energy, but for those with next to no part. Two that a screw axis sticks together on a face of the zone count as one.", "bands": [{"percent_of_the_conductivity": 3.6, "part_of_the_mean_Hall_coefficient_1e-10_m3_C": 1.98}, {"percent_of_the_conductivity": 6.9, "part_of_the_mean_Hall_coefficient_1e-10_m3_C": 3.31}, {"percent_of_the_conductivity": 33.7, "part_of_the_mean_Hall_coefficient_1e-10_m3_C": 15.3}, {"percent_of_the_conductivity": 48.4, "part_of_the_mean_Hall_coefficient_1e-10_m3_C": -7.39}, {"percent_of_the_conductivity": 7.4, "part_of_the_mean_Hall_coefficient_1e-10_m3_C": -7.47}]}, "magnetoresistance": {"about": "The rise of the resistivity in a field, in % and to no finer than 0.001, for equal paths. It depends only on the field times the path. A mean is over fields and currents along x, y and z. These values have no lab check.", "transverse_mean": {"r²SCAN": {"100 T nm": 5.7, "1000 T nm": 110.0}, "PBEsol": {"100 T nm": 3.8, "1000 T nm": 77.0}, "LAK": {"100 T nm": 6.9, "1000 T nm": 120.0}, "HSE06": {"100 T nm": 6.6, "1000 T nm": 130.0}, "r²SCAN with spin–orbit coupling": {"100 T nm": 4.5, "1000 T nm": 99.0}}, "longitudinal_mean": {"r²SCAN": {"100 T nm": 2.9, "1000 T nm": 23.0}, "PBEsol": {"100 T nm": 1.8, "1000 T nm": 18.0}, "LAK": {"100 T nm": 3.8, "1000 T nm": 27.0}, "HSE06": {"100 T nm": 3.3, "1000 T nm": 24.0}, "r²SCAN with spin–orbit coupling": {"100 T nm": 2.2, "1000 T nm": 21.0}}}, "Fermi_surface": {"r²SCAN": {"rho_lambda_1e-16_ohm_m2": 38.0, "mean_speed_1e5_m_s": 3.18, "ballistic_conductance_1e15_S_m2": {"(001)": 0.199, "(110)": 0.196, "(111)": 0.199}}, "PBEsol": {"rho_lambda_1e-16_ohm_m2": 25.6, "mean_speed_1e5_m_s": 3.46, "ballistic_conductance_1e15_S_m2": {"(001)": 0.289, "(110)": 0.292, "(111)": 0.298}}, "LAK": {"rho_lambda_1e-16_ohm_m2": 45.9, "mean_speed_1e5_m_s": 2.94, "ballistic_conductance_1e15_S_m2": {"(001)": 0.166, "(110)": 0.162, "(111)": 0.164}}, "HSE06": {"rho_lambda_1e-16_ohm_m2": 52.7, "mean_speed_1e5_m_s": 3.21, "ballistic_conductance_1e15_S_m2": {"(001)": 0.145, "(110)": 0.141, "(111)": 0.142}}, "r²SCAN with spin–orbit coupling": {"rho_lambda_1e-16_ohm_m2": 42.0, "mean_speed_1e5_m_s": 3.11, "ballistic_conductance_1e15_S_m2": {"(001)": 0.181, "(110)": 0.178, "(111)": 0.179}}}, "at_0_K": {"Hall_coefficient_1e-10_m3_C": {"r²SCAN": {"equal_mean_free_paths": 13.4, "equal_relaxation_times": 16.5}, "LAK": {"equal_mean_free_paths": 0.441, "equal_relaxation_times": 12.4}, "HSE06": {"equal_mean_free_paths": 14.2, "equal_relaxation_times": 19.4}, "r²SCAN with spin–orbit coupling": {"equal_mean_free_paths": 20.2, "equal_relaxation_times": 17.5}}, "largest_change_of_a_component_with_finer_meshes_and_sheets_in_r²SCAN": {"equal_mean_free_paths": {"1e-10_m3_C": 0.098, "percent_of_the_largest_component": 0.7}, "equal_relaxation_times": {"1e-10_m3_C": 0.23, "percent_of_the_largest_component": 1.4}}}, "second_code": {"method": "VASP 6.6.1's PBEsol bands on the same structure, interpolated by BoltzTraP2 and summed at 295 K by our own code. That interpolation converges slowly where bands cross, so its values on a coarser mesh are given too.", "Hall_coefficient_1e-10_m3_C_from_1140_distinct_k_points": {"equal_mean_free_paths": 2.59, "equal_relaxation_times": 7.29}, "Hall_coefficient_1e-10_m3_C_from_560_distinct_k_points": {"equal_mean_free_paths": 1.77, "equal_relaxation_times": 6.84}, "largest_difference_from_dft's_PBEsol_as_percent_of_its_largest_component": {"equal_mean_free_paths": 25.0, "equal_relaxation_times": 6.1}}, "copper_calculated_likewise": {"Hall_coefficient_at_295_K_1e-10_m3_C": {"with_the_phonons'_scattering": {"r²SCAN": -0.399, "PBEsol": -0.389, "RPBE": -0.477}, "equal_mean_free_paths": {"r²SCAN": -0.357, "PBEsol": -0.358, "LAK": -0.35, "HSE06": -0.375}, "equal_relaxation_times": {"r²SCAN": -0.452, "PBEsol": -0.453, "LAK": -0.444, "HSE06": -0.472}}, "transverse_magnetoresistance_at_100_T_nm_percent": {"r²SCAN": 0.027, "PBEsol": 0.027, "LAK": 0.027, "HSE06": 0.028}}, "structure_in_r²SCAN": {"conventional_cell": {"lengths_A": [5.2553, 5.2553, 5.2553], "angles_deg": [90.0, 90.0, 90.0]}, "primitive_vectors_A": [[5.2553, 0.0, 0.0], [0.0, 5.2553, 0.0], [0.0, 0.0, 5.2553]], "fractional_sites": [["La", 0.0, 0.5, 0.5], ["La", 0.5, 0.0, 0.5], ["La", 0.5, 0.5, 0.0], ["In", 0.0, 0.0, 0.0], ["C", 0.5, 0.5, 0.5]]}, "notes_on_the_results": {"doubts": ["In r²SCAN its bands' parts of the mean Hall coefficient for equal paths nearly cancel, so unequal scattering could change even its sign.", "In LAK and HSE06 the Hall tensor's terms change sharply with energy, which our row of energies may not resolve, so at 295 K it may be 10% off or more."]}, "run_times": ["r²SCAN relaxation of the crystal, with a search for lower electronic states, in our DFT code (5 atoms): 33 s on 32 vCPUs (Intel Xeon).", "r²SCAN Fermi sheets at 295 K, with their orbits in a magnetic field, in our DFT code (5 atoms): 452 s on 16 vCPUs (Intel Xeon).", "r²SCAN Fermi sheets at 0 K, with their orbits in a magnetic field, in our DFT code, 2 runs (5 atoms): 18 to 36 s each on 16 vCPUs (AMD EPYC, Intel Xeon).", "PBEsol Fermi sheets at 295 K, with their orbits in a magnetic field, in our DFT code (5 atoms): 127 s on 16 vCPUs (Intel Xeon).", "LAK Fermi sheets at 295 K, with their orbits in a magnetic field, in our DFT code, in which at least one calculation stopped for want of memory: 133 s on 16 vCPUs (Intel Xeon).", "LAK Fermi sheets at 295 K, with their orbits in a magnetic field, in our DFT code (5 atoms): 46 s on 16 vCPUs (Intel Xeon).", "LAK Fermi sheets at 0 K, with their orbits in a magnetic field, in our DFT code (5 atoms): 15 s on 16 vCPUs (Intel Xeon).", "HSE06 Fermi sheets at 295 K, with their orbits in a magnetic field, in our DFT code, in which at least one calculation stopped for want of memory: 41 s on 16 vCPUs (AMD EPYC).", "HSE06 Fermi sheets at 295 K, with their orbits in a magnetic field, in our DFT code (5 atoms): 34 s on 16 vCPUs (AMD EPYC).", "HSE06 Fermi sheets at 0 K, with their orbits in a magnetic field, in our DFT code (5 atoms): 59 s on 16 vCPUs (Intel Xeon).", "r²SCAN with spin–orbit coupling Fermi sheets at 295 K, with their orbits in a magnetic field, in our DFT code, in which at least one calculation stopped for want of memory: 96 s on 16 vCPUs (Intel Xeon).", "r²SCAN with spin–orbit coupling Fermi sheets at 295 K, with their orbits in a magnetic field, in our DFT code (5 atoms): 60 s on 16 vCPUs (Intel Xeon).", "r²SCAN with spin–orbit coupling Fermi sheets at 0 K, with their orbits in a magnetic field, in our DFT code (5 atoms): 75 s on 16 vCPUs (Intel Xeon).", "LAK Fermi sheets at 295 K, for the sum over their triangles, in our DFT code (5 atoms): 175 s on 16 vCPUs (AMD EPYC).", "HSE06 Fermi sheets at 295 K, for the sum over their triangles, in our DFT code (5 atoms): 260 s on 16 vCPUs (Intel Xeon).", "r²SCAN with spin–orbit coupling Fermi sheets at 295 K, for the sum over their triangles, in our DFT code (5 atoms): 170 s on 16 vCPUs (AMD EPYC)."]}